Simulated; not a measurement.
{"formula": "ScPoI", "space_group": "Pmmn", "property": "refractive index and optical absorption", "method": {"name": "r²SCAN with spin–orbit coupling, by independent particles, with the shift that would give HSE06's gap without the coupling, and without excitons, local fields or phonons", "program": "dft", "known_error": "In our tests it missed 15 measured gaps of compounds of Tl, Pb or Bi by 0.4 eV on average, mostly too low, and eight refractive indices were 4% too high."}, "notes": ["Each transition is smeared by 0.1 eV, which limits how well an onset is placed.", "The remaining notes are on the crystal's structure and ground state.", "Nearly all the compounds of Po from which the hull is built are copies of like elements' compounds, so a missing competing phase is likelier than usual.", "The ground state's two gaps alone don't show whether spin–orbit coupling has inverted the bands.", "Without spin–orbit coupling, the gap in r²SCAN+rVV10 of a compound of Pb, Bi or Po can be far wider than the real one, as it is in PbTe and Bi₂Te₃.", "With spin–orbit coupling a gap in r²SCAN+rVV10 is usually too narrow, unless the bands are inverted, so it needn't be nearer the real one than the gap without."], "caution": "Some of these results are doubtful; see the notes after them.", "values": {"refractive_index_at_long_wavelengths": 3.03, "electronic_permittivity": 9.18, "refractive_index_at_589_nm": 3.35, "refractive_index_at_589_nm_by_polarisation": {"along a": 3.19, "along b": 3.89, "along c": 3.03}, "birefringence_at_long_wavelengths": 0.666, "birefringence_at_589_nm": 0.858, "abbe_number": null, "onset_of_direct_absorption_at_1_per_μm_eV": 1.09, "onset_above_band_gap_eV": 0.56, "onset_of_direct_absorption_at_10_per_μm_eV": 1.66, "direct_absorption_at_589_nm_per_μm": 29, "efficiency_of_an_ideal_solar_cell_0.5_μm_thick_by_direct_absorption_percent": 11.2}, "structure": {"origin_choice": 2, "cell": {"a": 4.12, "b": 5.991, "c": 8.464}, "sites": [["Sc", "2a", 0.25, 0.25, 0.1279], ["Po", "2b", 0.25, 0.75, 0.1288], ["I", "2b", 0.25, 0.75, 0.6315]], "relaxed_in": "r²SCAN+rVV10", "starting_structure": "a guess, made by putting other elements into another crystal's structure, with its cell estimated from like compounds, by learned potentials and a fit to DFT's volumes"}, "ground_state": {"method": "r²SCAN+rVV10", "program": "dft", "energy_above_hull_meV_per_atom": 11, "magnetic_order": "none"}, "notes_on_the_results": {"notes": ["Every transition is moved up by 0.40 eV, which without the coupling would make the least direct gap 1.06 eV, as in HSE06. The coupling narrows r²SCAN's least direct gap by 0.47 eV, to 0.19 eV, which the shift makes 0.59 eV. It narrows r²SCAN's band gap by 0.48 eV, and the same change turns the 1.01 eV in HSE06 into 0.53 eV.", "Direct absorption that is under 1 per μm, but can still matter in a thick piece, begins at the least direct gap of 0.59 eV.", "Some polarisation reaches 1 per μm at 1.07 eV, and at 1.55 eV all of them do, a spread of 0.48 eV. By axis, it is first reached at 1.08 eV along a, 1.07 eV along b and 1.55 eV along c.", "Up to 8 eV, the mean ε₂, smoothed by 0.1 eV, has peaks of 8.8 at 2.2 eV, 7.1 at 3.3 eV and 5.2 at 6.7 eV.", "Light of 589 nm lies above the direct gap, so the index there is the real part of a complex one, which we haven't tested and which can change fast with the wavelength. The mean index doesn't rise from 656 nm to 486, where it is 3.65 and 2.59, so it has no Abbe number.", "Sunlight (AM1.5G) offers 65.7 mA/cm² above the band gap of 0.53 eV, of which a film 500 nm thick on a mirror, with no reflection at its front, absorbs 46.5 by direct transitions. With only the radiative loss of a perfect absorber with that gap, a film's efficiency would be 11.2%. That is as uncertain as the absorption near the edge.", "Without the coupling, by the same functional and shift, absorption would reach 1 per μm at 1.51 eV, which is 0.50 eV above its band gap of 1.01 eV; the spread between polarisations would be 0.67 eV; at 589 nm the absorption would be 7.9 per μm and the index 3.64; a film's efficiency would be 19.1%.", "Local fields would lower the index and the absorption most for light polarised perpendicular to its layers. In our tests on four layered semiconductors, that index less the one within the layers was 0.2 to 0.6 too high, so a large birefringence may be half the real one, and a small one many times too small or of the wrong sign. The shift exceeds the unshifted direct gap with the coupling, so the strength of the absorption near the edge is uncertain."]}, "run_times": {"this_property": ["r²SCAN single point, 2 runs (6 atoms): 4 s (48 k-points) and 16 s (200 k-points) on 4 vCPUs.", "r²SCAN single point with band energies, 3 runs (6 atoms, 108 k-points): from 7 s (bands at 8 k-points) to 17 s (bands at 138 k-points) on 4 vCPUs (AMD EPYC), summing to 31 s.", "HSE06 single point with band energies (6 atoms, 108 k-points, bands at 4 k-points): 26 s on 16 vCPUs (Intel Xeon).", "r²SCAN+SOC single point with band energies (6 atoms, 80 k-points, with a search for the band edges over many further k-points): 3.1 min on 16 vCPUs (Intel Xeon).", "r²SCAN+SOC ground state and band symmetries (6 atoms, 144 k-points): 49 s on 16 vCPUs (Intel Xeon).", "r²SCAN+SOC single point with independent-particle optics (6 atoms, 128 k-points, 3,456-point k-mesh for the optics, 94 empty bands): 23 min on 32 vCPUs (Intel Xeon).", "r²SCAN single point with independent-particle optics (6 atoms, 128 k-points, 3,456-point k-mesh for the optics, 47 empty bands): 3.1 min on 16 vCPUs (Intel Xeon).", "r²SCAN single point with independent-particle optics (6 atoms, 144 k-points, 47 empty bands, k·p interpolation between the k-points): 2.8 min on 4 vCPUs (AMD EPYC).", "Together these used 15 vCPU-hours."]}}